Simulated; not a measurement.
{"formula": "LiNiPO4", "space_group": "Pnma", "property": "the electronic and static permittivities, Born charges and optical vibrations at Γ", "method": {"name": "the dielectric response, starting from the crystal as relaxed in PBE+U (U = 6.2 eV on Ni)", "program": "our DFT code", "run_in": "PBE+U", "as_run": ["Our DFT code calculated the response to a field and the vibrations at Γ by perturbation theory in PBE+U, for the relaxed crystal, in its magnetic order."], "by_quantity": ["birefringence: PBE+U, of the electrons alone, at long wavelengths; in size", "refractive index: PBE+U, of the electrons alone, at long wavelengths"], "in_general": "Perturbation theory gives the electronic permittivity and, except in most magnets, the Born charges. Where it can't take the ground state's functional, another stands in. Harmonic vibrations give the ions' part. Against measurements, r²SCAN's electronic permittivity was typically 5% off (HSE06's 2%), at worst 31% high or 66% low, and the top frequency 3%. Across 120 crystals, r²SCAN's static permittivity was typically 4% off below 20, and 21% above. Our DFT code gives the electrons' response and force constants. A repeat uses VASP. Our own scripts take slopes where runs give only forces or Berry phases, impose symmetry and sum rules, find the modes, and apply Gonze and Lee's formulas."}, "notes": ["Our DFT code calculated the response to a field and the vibrations at Γ by perturbation theory in PBE+U, for the relaxed crystal, in its magnetic order."], "structure": {"cell": {"a": 10.207, "b": 5.945, "c": 4.74}, "sites": [["Li", "4a", 0, 0, 0], ["Ni", "4c", 0.2242, 0.25, 0.4829], ["P", "4c", 0.4062, 0.25, 0.9169], ["O", "4c", 0.0483, 0.25, 0.7026], ["O", "4c", 0.4009, 0.25, 0.2409], ["O", "8d", 0.1646, 0.5428, 0.2755]], "relaxed_in": "PBE+U (U = 6.2 eV on Ni)", "starting_structure": "a measured one from the Crystallography Open Database"}, "values": {"electronic_permittivity": 3.17, "static_permittivity": 8.4, "refractive_index": 1.78, "birefringence": 0.028, "lowest_optical_vibration_at_Γ_in_cm⁻¹": 104, "highest_vibration_at_Γ_without_the_longitudinal_shift_in_cm⁻¹": 1092, "highest_vibration_at_Γ_with_the_longitudinal_shift_in_cm⁻¹": 1127}, "notes_on_the_results": {"notes": ["Electronic permittivity ε∞, with the ions held: 3.22 along a, 3.12 along b and 3.16 along c, with a mean of 3.17. Well below the gap and above the vibrations, the mean gives a refractive index of 1.780, and the birefringence is 0.028.", "Born charges in e, as means over directions: Li +1.12 (principal values +0.83, +1.18 and +1.36), Ni +2.29, P +3.38, O1 −1.69 (principal values −2.54, −1.32 and −1.21), O2 −1.66 (principal values −2.54, −1.29 and −1.13), O3 −1.72 (principal values −2.35, −1.69 and −1.12).", "Static permittivity, with the ions free and the cell held: 8.57 along a, 8.49 along b and 8.12 along c, with a mean of 8.40. Of the 5.23 that the ions add to the mean, 1.10 comes from the vibration at 240 cm⁻¹ (kinetic energy 50% Li, 22% O and 18% Ni), 0.52 from that at 338 cm⁻¹ (48% Li and 43% O) and 0.48 from that at 260 cm⁻¹ (59% O, 26% Li and 12% Ni). The lowest vibration that adds 0.1 or more is at 181 cm⁻¹ (95% Li), and adds 0.33. The polar vibrations' mean frequency, weighted by what each adds and taken over inverse squares, is 266 cm⁻¹.", "Optical vibrations at Γ, without the longitudinal shift, run from 104 to 1092 cm⁻¹, and number 81. The lowest one's kinetic energy is 54% Ni, 34% O and 12% P, and the highest one's 56% O and 42% P. With the field that a long polar wave brings, the highest frequency in any direction is 1127 cm⁻¹."]}, "run_times": {"this_calculation": ["Our DFT code, PBE+U DFPT Γ-point phonons, permittivity and Born charges with their ground state (28 atoms, 36 k-points, spin-polarised): 19 min on 16 vCPUs (AMD EPYC)."]}}